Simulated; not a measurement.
{"formula": "HgCrSeO6", "space_group": "C2", "property": "electric field gradients and quadrupole couplings", "method": {"name": "r²SCAN", "program": "dft", "known_error": "These runs use the DFT code's usual PAW data, as the ground state did."}, "notes": ["The gradients are for atoms at rest. Vzz is the tensor's principal value of largest size. A coupling is the size of eQVzz/h, for the isotope's tabulated quadrupole moment Q (Stone, IAEA, INDC(NDS)-0833, 2021). A site's number counts its element's sites in the structure's order.", "Spin–orbit coupling is left out, which can move the gradients at and beside Hg. In our tests it moved some heavy elements' by next to nothing, and Bi's in Bi₂Se₃ by over half.", "We haven't compared a gradient at Hg with measurement, so the known error doesn't cover it.", "The gradients are those of the magnetic state, whose order, uneven filling of the orbitals or slight distortion can give a site a gradient or an asymmetry that the structure's symmetry forbids. Where it makes a site's atoms differ, the largest is given. An NQR line leaves out the hyperfine field of that order, which would split it.", "The remaining notes are on the crystal's structure and ground state.", "r²SCAN can choose the wrong magnetic order, or give one to a crystal that really has none."], "caution": "Some of these results are doubtful; see the notes after them.", "structure": {"cell": {"a": 4.994, "b": 8.476, "c": 4.955, "beta": 93.35}, "sites": [["Hg", "2a", 0, 0, 0], ["Cr", "2b", 0, 0.6733, 0.5], ["Se", "2b", 0, 0.3282, 0.5], ["O", "4c", 0.1294, 0.489, 0.7044], ["O", "4c", 0.1857, 0.189, 0.7075], ["O", "4c", 0.208, 0.8063, 0.7094]], "relaxed_in": "r²SCAN", "starting_structure": "a calculated one from the Alexandria database"}, "values": {"sites": {"Hg": {"Vzz_1e21_V_per_m2": -12.3, "asymmetry": 0.67, "Vzz_axis": "at 17° to its shortest bond (to O)", "isotope": "201Hg", "quadrupole_coupling_size_MHz": 115, "highest_NQR_line_MHz": 61.7}, "Cr": {"Vzz_1e21_V_per_m2": -7.08, "asymmetry": 0.05, "isotope": "53Cr", "quadrupole_coupling_size_MHz": 25.7, "highest_NQR_line_MHz": 12.8}, "Se": {"Vzz_1e21_V_per_m2": 5.83, "asymmetry": 0.07}, "O1": {"Vzz_1e21_V_per_m2": 13.1, "asymmetry": 0.87, "isotope": "17O", "quadrupole_coupling_size_MHz": 8.1, "highest_NQR_line_MHz": 2.19}, "O2": {"Vzz_1e21_V_per_m2": 13.5, "asymmetry": 0.78, "isotope": "17O", "quadrupole_coupling_size_MHz": 8.37, "highest_NQR_line_MHz": 2.3}, "O3": {"Vzz_1e21_V_per_m2": 9.83, "asymmetry": 0.7, "isotope": "17O", "quadrupole_coupling_size_MHz": 6.08, "highest_NQR_line_MHz": 1.69}}}, "ground_state": {"method": "r²SCAN", "program": "dft", "energy_above_hull_meV_per_atom": 87, "magnetic_order": "antiferromagnetic"}, "notes_on_the_results": {"notes": ["Where the asymmetry is near 1, Vzz's sign and axis say little.", "The remaining notes are on the crystal's structure and ground state.", "Without a U, the gap in r²SCAN of a compound with moments on an open d shell can be several times too narrow."]}, "run_times": {"this_property": ["r²SCAN single point with electric field gradients (36 atoms, 128 k-points, spin-polarised): 3.1 min on 16 vCPUs (Intel Xeon)."]}}